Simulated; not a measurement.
{"property": "formation energy and charge levels of a defect in a 2D semiconductor or insulator", "host": "monolayer SnS₂ (1T)", "formula": "SnS2", "defect": "O on a site of S beside a vacancy on a site of S across the layer", "symbol": "O_S–v_S(across)", "series": ["Atoms on a site of S, beside a vacancy on a site of S across the layer, in monolayer SnS₂, with what is put in changing", "Monolayers with O on the site of an anion beside a vacancy on the site of an anion across the layer, with the host changing"], "method": "Plane-wave PAW DFT in our DFT code, on a free-standing monolayer that repeats only in its plane, with no symmetry and no vibrations. r²SCAN+rVV10 made 69 rough relaxations in a cell of 36 sites at one k-point, from different sites, remade bonds, random moves and net spins, and from the lowest neutral shapes among 120 relaxations in a learned potential. The search had no starts from the learned potential PET-MAD. In 3,051 other cases its starts gave a neutral form over 0.1 eV (4% of a typical gap) below the other first starts' in 1.0%, and such a form of another defect in 2.4%. That test covered only neutral states. r²SCAN+rVV10 relaxed the lowest few at each charge in the main cell of 108 sites at Γ, and HSE06, which has no dispersion here, relaxed the lowest few of those, and each charge's shape at the next. r²SCAN+rVV10 also tried HSE06's lowest. rev-vdW-DF2 relaxed only r²SCAN+rVV10's lowest, or failing that HSE06's. Each of these three functionals has its own lattice, which is held. Forces were brought under 0.025 eV/Å. The charges from −2 to +2 were tried. The screened hybrid is a single point on HSE06's structure. It is r²SCAN with a share of exact exchange that follows the sheet's calculated screening, from 13% at short range to 100% at long range. Spin–orbit coupling is only in the values that name it, which are single points with any moment along the normal. Each listed charge's lowest state in the main cell was tested by our DFT code's search for lower electronic states. A charged cell is corrected to a lone defect by our own form of the dielectric-slab correction (after Komsa and others, Phys. Rev. X 4, 031044), with r²SCAN+rVV10's static polarisabilities and the far atoms' potentials.", "lab_check_and_known_error": "This kind missed its lab check for levels, sites and ionisation energies, and passed it for the type of doping. The levels were measured by tunnelling in Mo and W dichalcogenides on substrates, while these sheets are free, and are themselves uncertain by 0.1 to 0.35 eV. With spin–orbit shifts added, HSE06's one-electron levels missed 21 measured depths by 0.30 eV on average (14% of the gap, against a mark of 10%), mostly by being shallower, and ordered 87% of clearly different pairs rightly. Its charge transition levels missed 12 by 0.29 eV (15%), the screened hybrid's by 0.27 (14%), and both ordered only 55% rightly. HSE06 had the measured type of doping in 24 of 26 cases, and the site, shape or spin in 10 of 14, some of them measured on thicker crystals, and two hosts' ionisation energies missed by 3% on average. Before doubtful measurements were set aside those were 25 of 29, 10 of 15 and, for three hosts, 6%. No formation energy was checked against a measurement. In r²SCAN+rVV10, and mostly in Mo and W dichalcogenides, a cell about twice as large moved formation energies and levels by 0.02 eV on average (under 1% of the mean energy or gap), though a shallow carrier's can move by 0.2. In that functional VASP repeated 49 formation energies to 0.02 eV on average (0.7% of their mean size), and 99 levels to under 0.01 eV (0.3% of the gap). In 59 cases from across this kind, a search with three times the starts found an HSE06 state that was over 0.1 eV lower (4% of a typical gap) at 10 of 195 charges, by up to 0.85 eV, though at none in a Mo or W dichalcogenide.", "definitions": "A defect counts as named while its guests stay near their sites and no other atom leaves its own by most of a bond. Other defects of the same atoms, such as swaps, weren't searched in full. Charge transition levels are thermodynamic, between the lowest shapes and spins found at each charge, and include the weakly screened energy of charging a sheet in vacuum. Of the band gaps, only the screened hybrid's and G₀W₀'s have that energy too, so a level just beyond another method's edge (a negative depth) can be inside a free sheet's gap. The screened hybrid's depths can be a few tenths of an eV too large, as its gap is mostly wider than G₀W₀'s and lacks spin–orbit coupling. A substrate or a dielectric would narrow the gap, and make donors and acceptors shallower. A carrier spreads over the cell if its mean weight on the outer half of the atoms is over 60% of that on all. A charge that is only such a carrier isn't counted, and a method that doesn't hold a charge has no value for its levels. A defect that is positive at mid-gap acts as a donor, and one that is negative as an acceptor, while a neutral one may still be a deep trap. There two charges are given where a level lies within 0.1 eV, and a neutral defect's spread carrier counts as given up. The screening length is 2π times the in-plane polarisability. One-electron levels are Kohn–Sham eigenvalues above that method's valence band, aligned by the far atoms with no charge correction. They're among the ten bands on either side of the last filled one, less those that spread over the cell. Without spin or spin–orbit coupling each holds two electrons. HSE06's solid reservoirs have r²SCAN+rVV10's cells, which are scaled to its own minimum unless they hold layers, chains or molecules. In a limit that is rich in one of the host's elements, the monolayer sets the other's, and no further compound is considered. A method in which the monolayer is unstable against its elements has no such limits. Heights count from the bent sheet, and nearest atoms are in Å from the defect's middle, with z along the normal. Moments are Hirshfeld's. A small v is a vacancy.", "notes": ["In HSE06 the charge +1 is stable over less than 0.15 eV, which is within the method's error.", "In the screened hybrid the charge -2 is stable over less than 0.15 eV, which is within the method's error."], "host_values": {"lattice_constants_Å": {"HSE06": [3.66], "r²SCAN+rVV10": [3.655], "rev-vdW-DF2": [3.683]}, "bonds_in_HSE06_Å": {"Sn–S": [2.56]}, "band_gap_eV": {"HSE06": 2.52, "screened hybrid": 3.58, "r²SCAN+rVV10": 1.95, "rev-vdW-DF2": 1.48, "r²SCAN+rVV10 with spin–orbit coupling": 1.96, "G₀W₀ from r²SCAN, on HSE06's structure": 3.38}, "valence_band_from_the_vacuum_eV": {"HSE06": -7.44, "screened hybrid": -8.03, "r²SCAN+rVV10": -7.11, "rev-vdW-DF2": -6.95, "r²SCAN+rVV10 with spin–orbit coupling": -7.11}, "static_screening_length_in_r²SCAN+rVV10_Å": 46.2, "carriers_trapped_by_the_perfect_sheet": {"about": "In the same cells and methods, the sheet with no defect was searched for a pair of holes or of electrons that traps itself, from joined atoms and broken bonds, and in HSE06 for a single carrier, from a few distortions. A positive depth means that they are lower trapped than in the band, and a negative one that the state is metastable. No barrier to trapping was calculated, and none of this was checked against a measurement.", "states": [{"carriers": "two holes", "structure_in_HSE06": "Of the host's atoms, these have drawn together: S–S from 3.66 to 2.11 Å. Of the host's atoms, these have drawn apart: S–Sn from 2.56 to 3.73 Å and S–Sn from 2.56 to 3.74 Å. The sheet bends by 0.2 Å across the cell.", "transition": "(+2/0)", "above_the_valence_band_eV": {"HSE06": 0.08, "screened hybrid": 0.51, "r²SCAN+rVV10": -0.37}}]}, "formation_energy_eV_per_formula_unit": {"HSE06": -1.36, "r²SCAN+rVV10": -1.38, "rev-vdW-DF2": -1.11}}, "formation_energy_when_neutral_eV": {"from O₂ gas and α-S": {"HSE06": 0.66, "r²SCAN+rVV10": 0.63, "rev-vdW-DF2": 0.13}, "on the two limits": "They are lower bounds, since a guest's own compounds with the host's elements may form first, which can raise them by several eV.", "Sn-rich, with O from O₂ gas": {"HSE06": -0.7, "r²SCAN+rVV10": -0.75, "rev-vdW-DF2": -0.98}, "S-rich, with O from O₂ gas": {"HSE06": 0.66, "r²SCAN+rVV10": 0.63, "rev-vdW-DF2": 0.13}}, "energy_to_part_it_into_its_two_neutral_defects_eV": {"HSE06": -0.02, "r²SCAN+rVV10": -0.04, "rev-vdW-DF2": -0.03}, "charge_with_the_Fermi_level_at_mid_gap": {"HSE06": "+2 or +1 or 0", "screened hybrid": "+1 or 0", "r²SCAN+rVV10": "+1 or 0", "rev-vdW-DF2": "+1 or 0"}, "charges_stable_within_the_gap": {"HSE06": [2, 1, 0], "screened hybrid": [2, 1, 0, -1, -2]}, "charge_transition_levels": [{"transition": "(+2/+1)", "from_the_vacuum_eV": {"HSE06": -6.23, "screened hybrid": -6.36, "r²SCAN+rVV10": -6.37, "rev-vdW-DF2": -6.5, "r²SCAN+rVV10 with spin–orbit coupling": -6.37}, "above_the_valence_band_eV": {"HSE06": 1.21, "screened hybrid": 1.67, "r²SCAN+rVV10": 0.74, "rev-vdW-DF2": 0.44, "r²SCAN+rVV10 with spin–orbit coupling": 0.74}, "below_the_conduction_band_eV": {"HSE06": 1.31, "screened hybrid": 1.91, "r²SCAN+rVV10": 1.21, "rev-vdW-DF2": 1.04, "r²SCAN+rVV10 with spin–orbit coupling": 1.21}}, {"transition": "(+1/0)", "from_the_vacuum_eV": {"HSE06": -6.11, "screened hybrid": -6.14, "r²SCAN+rVV10": -6.1, "rev-vdW-DF2": -6.25, "r²SCAN+rVV10 with spin–orbit coupling": -6.09}, "above_the_valence_band_eV": {"HSE06": 1.33, "screened hybrid": 1.88, "r²SCAN+rVV10": 1.02, "rev-vdW-DF2": 0.69, "r²SCAN+rVV10 with spin–orbit coupling": 1.02}, "below_the_conduction_band_eV": {"HSE06": 1.19, "screened hybrid": 1.7, "r²SCAN+rVV10": 0.94, "rev-vdW-DF2": 0.79, "r²SCAN+rVV10 with spin–orbit coupling": 0.93}}, {"transition": "(0/-1)", "from_the_vacuum_eV": {"HSE06": -4.8, "screened hybrid": -4.9, "r²SCAN+rVV10": -4.92, "rev-vdW-DF2": -5.1, "r²SCAN+rVV10 with spin–orbit coupling": -4.92}, "above_the_valence_band_eV": {"HSE06": 2.64, "screened hybrid": 3.13, "r²SCAN+rVV10": 2.2, "rev-vdW-DF2": 1.84, "r²SCAN+rVV10 with spin–orbit coupling": 2.19}, "below_the_conduction_band_eV": {"HSE06": -0.12, "screened hybrid": 0.45, "r²SCAN+rVV10": -0.24, "rev-vdW-DF2": -0.36, "r²SCAN+rVV10 with spin–orbit coupling": -0.24}}, {"transition": "(-1/-2)", "from_the_vacuum_eV": {"HSE06": -4.48, "screened hybrid": -4.48, "r²SCAN+rVV10": -4.43, "rev-vdW-DF2": -4.71, "r²SCAN+rVV10 with spin–orbit coupling": -4.42}, "above_the_valence_band_eV": {"HSE06": 2.96, "screened hybrid": 3.55, "r²SCAN+rVV10": 2.69, "rev-vdW-DF2": 2.23, "r²SCAN+rVV10 with spin–orbit coupling": 2.69}, "below_the_conduction_band_eV": {"HSE06": -0.44, "screened hybrid": 0.04, "r²SCAN+rVV10": -0.73, "rev-vdW-DF2": -0.75, "r²SCAN+rVV10 with spin–orbit coupling": -0.74}}], "agreement_of_the_methods": "HSE06, r²SCAN+rVV10 and rev-vdW-DF2 agree on the sign of the formation energy from the elements, and span 0.53 eV, or 80% of the largest. HSE06, screened hybrid, r²SCAN+rVV10 and rev-vdW-DF2 agree on its charge at mid-gap, though a level lies close to there. From the vacuum, the 4 functionals' (+2/+1) levels span 0.27 eV, or 11% of HSE06's gap. From the vacuum, the 4 functionals' (+1/0) levels span 0.15 eV, or 6% of HSE06's gap. From the vacuum, the 4 functionals' (0/-1) levels span 0.30 eV, or 12% of HSE06's gap. From the vacuum, the 4 functionals' (-1/-2) levels span 0.28 eV, or 11% of HSE06's gap.", "states": [{"charge": 2, "method": "HSE06", "net_spin_μB": 0, "structure": "One O lies 1.03 Å inwards and 0.38 Å sideways from a site of S, with 2 Sn at 2.02 Å. From it, that site's other neighbours are 1 Sn at 2.65 Å. A site of S is empty, and around it Sn–Sn is 3.83 and 4.03 (×2) Å, against 3.66 Å in the perfect sheet. The two sites are 3.59 Å apart. The sheet bends by 0.2 Å across the cell.", "Bader_charges_e": ["O -1.27"], "one_electron_levels_in_the_gap_eV": {"HSE06": [], "r²SCAN+rVV10 with spin–orbit coupling": []}, "charge_correction_eV": 2.38, "nearest_atoms": ["O -0.75 0.43 0.40", "Sn -1.22 -1.51 0.09", "Sn 0.70 1.81 0.09", "Sn -2.95 1.71 -0.35", "Sn 2.80 -1.62 0.32", "S -1.01 2.75 -1.55", "S -2.89 -0.50 -1.55", "S 0.71 -2.43 1.44", "S 2.46 0.60 1.44", "S -1.03 -3.49 -1.43", "S -2.88 3.66 1.29", "S 2.51 2.64 -1.43", "S -4.61 0.67 1.29", "S 2.60 -3.51 -1.33", "S 4.34 -0.50 -1.33", "S 0.67 3.79 1.51", "S -2.95 -2.48 1.51"]}, {"charge": 1, "method": "HSE06", "net_spin_μB": 1, "structure": "One O lies 0.84 Å inwards and 0.10 Å sideways from a site of S, with 3 Sn at 2.04, 2.19 and 2.26 Å. A site of S is empty, and around it Sn–Sn is 3.72, 3.88 and 4.15 Å, against 3.66 Å in the perfect sheet. The two sites are 3.59 Å apart. The sheet bends by 0.2 Å across the cell.", "largest_moments_μB": ["Sn 0.34", "S 0.18", "S 0.12", "S 0.12", "O 0.10"], "Bader_charges_e": ["O -1.26"], "one_electron_levels_in_the_gap_eV": {"HSE06": ["1.23: up, filled, 53% on S, 38% on Sn, 9% on O", "2.33: down, empty, 57% on S, 37% on Sn, 6% on O"], "r²SCAN+rVV10 with spin–orbit coupling": ["1.10: filled", "1.76: empty"]}, "charge_correction_eV": 0.61, "nearest_atoms": ["O -0.94 0.49 0.54", "Sn -1.14 -1.50 0.11", "Sn -2.67 1.57 -0.25", "Sn 0.87 1.61 -0.20", "Sn 3.00 -1.59 0.35", "S -2.78 -0.60 -1.60", "S -0.94 2.72 -1.70", "S 0.84 -2.36 1.42", "S -2.66 3.62 1.29", "S 2.77 -3.52 -1.29", "S 0.89 3.63 1.29", "S -0.87 -3.53 -1.40", "S -4.46 0.57 1.31", "S 2.75 0.59 1.46", "S 4.55 -0.54 -1.35", "S -2.82 -2.56 1.51", "S 2.87 2.69 -1.56"], "next_states_found": [{"higher_by_eV": {"HSE06": 0.0}, "net_spin_μB": 1, "structure": "One O lies 0.91 Å inwards and 0.23 Å sideways from a site of S, with 3 Sn at 2.08 (×2) and 2.37 Å. A site of S is empty, and around it Sn–Sn is 3.86 Å, against 3.66 Å in the perfect sheet. The two sites are 3.59 Å apart."}]}, {"charge": 0, "method": "HSE06", "net_spin_μB": 0, "structure": "One O lies 0.67 Å inwards and 0.27 Å sideways from a site of S, with 2 Sn at 2.00 and 2.08 Å. From it, that site's other neighbours are 1 Sn at 2.55 Å. A site of S is empty, and around it Sn–Sn is 3.61, 3.72 and 4.18 Å, against 3.66 Å in the perfect sheet. The two sites are 3.59 Å apart. The sheet bends by 0.3 Å across the cell.", "Bader_charges_e": ["O -1.25"], "one_electron_levels_in_the_gap_eV": {"HSE06": ["0.92: filled, 57% on S, 35% on Sn, 8% on O"], "r²SCAN+rVV10 with spin–orbit coupling": ["0.90 (×2): filled"]}, "nearest_atoms": ["O -1.04 0.48 0.68", "Sn -1.07 -1.45 0.16", "Sn -2.58 1.56 -0.22", "Sn 1.01 1.41 -0.51", "Sn 3.10 -1.51 0.43", "S -2.72 -0.61 -1.61", "S -0.95 2.72 -1.77", "S 0.93 -2.32 1.47", "S -4.42 0.57 1.31", "S 1.01 3.49 1.11", "S 2.86 -3.47 -1.22", "S -0.78 -3.50 -1.34", "S -2.57 3.63 1.28", "S -2.77 -2.57 1.53", "S 4.67 -0.55 -1.32", "S 3.02 0.62 1.57", "S 3.10 2.72 -1.64"], "next_states_found": [{"higher_by_eV": {"HSE06": 0.07}, "net_spin_μB": 0, "structure": "One O lies 0.82 Å inwards and 0.21 Å sideways from a site of S, with 3 Sn at 2.11 (×2) and 2.30 Å. A site of S is empty, and around it Sn–Sn is 3.73 (×2) and 3.84 Å, against 3.66 Å in the perfect sheet. The two sites are 3.59 Å apart. The sheet bends by 0.2 Å across the cell."}]}, {"charge": -1, "method": "HSE06", "net_spin_μB": 1, "structure": "One O lies 0.66 Å inwards and 0.32 Å sideways from a site of S, with 3 Sn at 2.04, 2.12 and 2.34 Å. A site of S is empty, and around it Sn–Sn is 3.24, 3.85 and 4.03 Å, against 3.66 Å in the perfect sheet. The two sites are 3.59 Å apart. Of the host's atoms, these have drawn apart: S–Sn from 2.56 to 3.02 Å. The sheet bends by 0.3 Å across the cell.", "largest_moments_μB": ["Sn 0.29", "S 0.14", "S 0.14", "S 0.08", "O 0.08", "Sn 0.06"], "Bader_charges_e": ["O -1.27"], "one_electron_levels_in_the_gap_eV": {"HSE06": ["0.09: up, filled, 92% on S, 8% on Sn", "0.81: up, filled, 55% on S, 33% on Sn, 12% on O", "1.71: up, filled, 55% on S, 39% on Sn, 5% on O", "0.11: down, filled, 92% on S, 8% on Sn", "1.02: down, filled, 53% on S, 35% on Sn, 11% on O"], "r²SCAN+rVV10 with spin–orbit coupling": ["0.09 (×2): filled", "0.78: filled", "0.96: filled", "1.62: filled", "1.88: empty"]}, "charge_correction_eV": 0.59, "nearest_atoms": ["O -1.07 0.57 0.64", "Sn -2.61 1.54 -0.27", "Sn -0.86 -1.39 -0.14", "Sn 0.89 1.33 -0.39", "Sn 3.11 -1.69 0.51", "S -2.76 -0.56 -1.75", "S -0.93 2.69 -1.79", "S -4.41 0.50 1.27", "S -2.59 3.60 1.26", "S 0.99 3.46 1.16", "S -2.60 -2.57 1.30", "S 2.93 -3.59 -1.24", "S 1.05 -2.60 1.54", "S 4.66 -0.66 -1.27", "S -0.71 -3.81 -1.51", "S 3.00 0.48 1.61", "S 3.11 2.62 -1.59"], "next_states_found": [{"higher_by_eV": {"HSE06": 0.03}, "net_spin_μB": 1, "structure": "One O lies 0.63 Å inwards and 0.29 Å sideways from a site of S, with 2 Sn at 2.01 and 2.08 Å. From it, that site's other neighbours are 1 Sn at 2.58 Å. A site of S is empty, and around it Sn–Sn is 3.40, 3.65 and 4.01 Å, against 3.66 Å in the perfect sheet. The two sites are 3.59 Å apart. The sheet bends by 0.1 Å across the cell."}]}, {"charge": -2, "method": "HSE06", "net_spin_μB": 0, "structure": "One O lies 0.71 Å inwards and 0.36 Å sideways from a site of S, with 3 Sn at 2.01 and 2.24 (×2) Å. A site of S is empty, and around it Sn–Sn is 3.17 and 3.96 (×2) Å, against 3.66 Å in the perfect sheet. The two sites are 3.59 Å apart. Of the host's atoms, these have drawn together: Sn–Sn from 3.66 to 3.17 Å. Of the host's atoms, these have drawn apart: S–Sn from 2.56 to 3.09 Å (×2). The sheet bends by 0.4 Å across the cell.", "Bader_charges_e": ["O -1.29"], "one_electron_levels_in_the_gap_eV": {"HSE06": ["0.12: filled, 92% on S, 8% on Sn", "0.15: filled, 91% on S, 8% on Sn", "0.19: filled, 91% on S, 8% on Sn", "0.85: filled, 56% on S, 31% on Sn, 13% on O", "1.66: filled, 56% on S, 39% on Sn, 5% on O"], "r²SCAN+rVV10 with spin–orbit coupling": ["0.10 (×2): filled", "0.17 (×4): filled", "0.86 (×2): filled", "1.62 (×2): filled"]}, "charge_correction_eV": 2.37, "nearest_atoms": ["O -1.07 0.62 0.51", "Sn -2.63 1.52 -0.38", "Sn -0.75 -1.40 -0.40", "Sn 0.83 1.35 -0.40", "Sn 3.07 -1.78 0.57", "S -2.84 -0.54 -1.88", "S -0.96 2.73 -1.88", "S -2.60 3.57 1.20", "S -4.39 0.46 1.20", "S 0.97 3.50 1.15", "S -2.54 -2.59 1.15", "S 2.95 -3.66 -1.24", "S 4.64 -0.72 -1.24", "S 2.98 0.42 1.62", "S 1.13 -2.79 1.63", "S -0.68 -4.09 -1.62", "S 3.20 2.63 -1.62"], "next_states_found": [{"higher_by_eV": {"HSE06": 0.07}, "net_spin_μB": 0, "structure": "One O lies 0.54 Å inwards and 0.34 Å sideways from a site of S, with 2 Sn at 2.01 and 2.06 Å. From it, that site's other neighbours are 1 Sn at 2.66 Å. A site of S is empty, and around it Sn–Sn is 3.23, 3.69 and 3.90 Å, against 3.66 Å in the perfect sheet. The two sites are 3.59 Å apart."}]}], "lowest_neutral_shapes_of_the_search": [{"method": "r²SCAN+rVV10, roughly, in the small cell", "above_the_lowest_eV": 0.0, "net_spin_μB": 0, "structure": "One O lies 0.66 Å inwards and 0.21 Å sideways from a site of S, with 2 Sn at 2.03 and 2.10 Å. From it, that site's other neighbours are 1 Sn at 2.47 Å. A site of S is empty, and around it Sn–Sn is 3.50, 3.71 and 4.10 Å, against 3.66 Å in the perfect sheet. The two sites are 3.62 Å apart. The sheet bends by 0.2 Å across the cell."}, {"method": "r²SCAN+rVV10, roughly, in the small cell", "above_the_lowest_eV": 0.03, "net_spin_μB": 0, "structure": "One O lies 0.80 Å inwards and 0.20 Å sideways from a site of S, with 3 Sn at 2.10 (×2) and 2.36 Å. A site of S is empty, and around it Sn–Sn is 3.68, 3.70 and 3.80 Å, against 3.66 Å in the perfect sheet. The two sites are 3.62 Å apart. The sheet bends by 0.2 Å across the cell."}, {"method": "r²SCAN+rVV10, roughly, in the small cell", "above_the_lowest_eV": 0.09, "net_spin_μB": 0, "structure": "One Sn lies 0.99 Å along the normal and 0.55 Å sideways from a site of Sn, with 4 S at 2.60 (×2), 2.85 and 2.87 Å. From it, that site's other neighbours are 1 S at 3.69 Å. One O lies 0.83 Å inwards and 0.13 Å sideways from a site of S, with 3 Sn at 2.12 (×2) and 2.26 Å. A site of S is empty, and around it Sn–Sn is 3.81 Å, against 3.66 Å in the perfect sheet."}, {"method": "r²SCAN+rVV10, roughly, in the small cell", "above_the_lowest_eV": 0.12, "net_spin_μB": 0, "structure": "One O lies 0.57 Å inwards and 0.25 Å sideways from a site of S, with 3 Sn at 2.07, 2.18 and 2.21 Å. A site of S is empty, and around it Sn–Sn is 3.10, 3.83 and 3.85 Å, against 3.66 Å in the perfect sheet. The two sites are 3.62 Å apart. Of the host's atoms, these have drawn together: Sn–Sn from 3.66 to 3.10 Å."}], "run_times": ["r²SCAN+rVV10 single point in our DFT code (36 atoms): 12 s on 4 vCPUs (AMD EPYC).", "r²SCAN+rVV10 rough relaxations of the search, up to eight in turn, in our DFT code, 14 runs (35 atoms): 59 to 568 s each on 4 vCPUs (AMD EPYC 9755).", "relaxations with a learned potential, and not DFT (35 atoms): 3 s on one shared H100.", "r²SCAN+rVV10 single point in our DFT code, 7 runs (107 to 108 atoms): 35 to 153 s each on 16 vCPUs (AMD EPYC, AMD EPYC 9755, Intel Xeon 6975P-C).", "r²SCAN+rVV10 relaxation in our DFT code, 13 runs (107 atoms): 126 to 500 s each on 16 vCPUs (AMD EPYC 9755).", "HSE06 single point in our DFT code (108 atoms): 15 s on one H200.", "HSE06 relaxation in our DFT code, 20 runs (107 atoms): 14 to 34 s each on one H100.", "HSE06 search for a lower electronic state in our DFT code, 9 runs (107 atoms): 33 to 46 s each on one H100.", "r²SCAN+rVV10 search for a lower electronic state in our DFT code, 9 runs (107 atoms): 183 to 370 s each on 16 vCPUs (AMD EPYC 9755, Intel Xeon 6975P-C).", "screened hybrid single point in our DFT code (108 atoms): 28 s on one H200.", "screened hybrid single point with a search for a lower electronic state in our DFT code, 5 runs (107 atoms): 50 to 120 s each on one H100.", "rev-vdW-DF2 single point in our DFT code (108 atoms): 37 s on 16 vCPUs (AMD EPYC).", "rev-vdW-DF2 relaxation with a search for a lower electronic state in our DFT code, 5 runs (107 atoms): 166 to 438 s each on 16 vCPUs (AMD EPYC 9755).", "r²SCAN+rVV10 spin–orbit single point in our DFT code (108 atoms): 14 s on one H200.", "r²SCAN+rVV10 spin–orbit single point with a search for a lower electronic state in our DFT code, 5 runs (107 atoms): 12 to 37 s each on one H100."]}